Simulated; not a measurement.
{"formula": "Pd3IrTe8", "space_group": "C2/m", "property": "Mössbauer parameters", "of": {"nucleus": "193Ir"}, "method": {"name": "r²SCAN+rVV10", "program": "dft", "known_error": "These runs use's own PAW data, which differ from the ground state's."}, "notes": ["Spin–orbit coupling is left out, which can move the gradients at and beside Ir and Te. In our tests it moved some heavy elements' by next to nothing, and Bi's in Bi₂Se₃ by over half."], "structure": {"cell": {"a": 10.455, "b": 8.065, "c": 8.69, "beta": 126.52}, "sites": [["Pd", "2a", 0, 0, 0], ["Pd", "4f", 0.25, 0.25, 0.5], ["Ir", "2b", 0, 0.5, 0], ["Te", "4i", 0.0376, 0, 0.3343], ["Te", "4i", 0.4611, 0, 0.6698], ["Te", "8j", 0.211, 0.2553, 0.1584]], "relaxed_in": "r²SCAN+rVV10", "starting_structure": "a calculated one from the Alexandria database"}, "values": {"sites": {"Ir": {"isomer_shift_mm_per_s": -0.64, "quadrupole_splitting_mm_per_s": 1.39, "Vzz_1e21_V_per_m2": 8.88, "asymmetry": 0.32, "Vzz_axis": "at 67° to its shortest bond (to Te)"}}}, "ground_state": {"method": "r²SCAN+rVV10", "program": "dft", "energy_above_hull_meV_per_atom": 2, "magnetic_order": "none"}, "notes_on_the_results": {"notes": ["The parameters are for atoms at rest. Velocities are for the γ ray of 73 keV. The splitting has the sign of eQVzz, for the ground level's tabulated quadrupole moment Q of +751 mb (Stone, IAEA, INDC(NDS)-0833, 2021).", "By Löwdin's projections in the DFT code, Ir's d orbitals hold 8.13 electrons, and dxy + dx²−y² − (dxz + dyz)/2 − dz² is −0.01, with z along the axis of Vzz. These counts move charge from anions to cations, so they compare only between sites with like neighbours, and to about 0.03 electron. A positive imbalance makes Vzz more positive, but uneven p orbitals, which aren't counted, often outweigh it.", "The isomer shift is against Ir metal, from the density at the nucleus by a straight line that is fitted to the measured shifts of 7 sites. So few sites make the known error itself unsure, and five of them are complex ions, which we calculated in salts of our own choice."]}, "run_times": {"this_property": ["r²SCAN+rVV10 single point with electric field gradients (12 atoms, 640 k-points): 72 s on 16 vCPUs (Intel Xeon).", "r²SCAN+rVV10 single point with electric field gradients on a coarser k-mesh as a check (12 atoms, 288 k-points): 25 s on 4 vCPUs (AMD EPYC).", "r²SCAN+rVV10 single point (12 atoms, 288 k-points): 26 s on 16 vCPUs (AMD EPYC).", "Together these used 28 vCPU-minutes."]}}